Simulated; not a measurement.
{"formula": "SrZn2InGe", "space_group": "I4mm", "property": "electric field gradients and quadrupole couplings", "method": {"name": "r²SCAN", "program": "dft", "known_error": "In our tests on 74 crystals, 83 quadrupole couplings of various elements lay typically 10% from the measured ones, and within 25% four times in five, though small ones can be far off."}, "notes": ["The gradients are for atoms at rest. Vzz is the tensor's principal value of largest size. A coupling is the size of eQVzz/h, for the isotope's tabulated quadrupole moment Q (Stone, IAEA, INDC(NDS)-0833, 2021).", "Spin–orbit coupling is left out, which can move the gradients at and beside In. In our tests it moved some heavy elements' by next to nothing, and Bi's in Bi₂Se₃ by over half."], "caution": "Some of these results are doubtful; see the notes after them.", "values": {"sites": {"Sr": {"Vzz_1e21_V_per_m2": 1.92, "asymmetry": 0.0, "isotope": "87Sr", "quadrupole_coupling_size_MHz": 14.2, "highest_NQR_line_MHz": 2.36}, "Zn": {"Vzz_1e21_V_per_m2": -3.24, "asymmetry": 0.31, "isotope": "67Zn", "quadrupole_coupling_size_MHz": 9.56, "highest_NQR_line_MHz": 2.82}, "In": {"Vzz_1e21_V_per_m2": -0.33, "asymmetry": 0.0, "Vzz_axis": "along c (towards a neighbouring Ge)", "isotope": "115In", "quadrupole_coupling_size_MHz": 6.18, "highest_NQR_line_MHz": 1.03}, "Ge": {"Vzz_1e21_V_per_m2": 3.75, "asymmetry": 0.0, "isotope": "73Ge", "quadrupole_coupling_size_MHz": 17.8, "highest_NQR_line_MHz": 2.97}}}, "structure": {"cell": {"a": 4.4, "c": 11.398}, "sites": [["Sr", "2a", 0, 0, 0], ["Zn", "4b", 0, 0.5, 0.2343], ["In", "2a", 0, 0, 0.3722], ["Ge", "2a", 0, 0, 0.6106]], "relaxed_in": "r²SCAN", "starting_structure": "a calculated one from the Open Quantum Materials Database"}, "ground_state": {"method": "r²SCAN", "program": "dft", "energy_above_hull_meV_per_atom": 32, "magnetic_order": "none"}, "notes_on_the_results": {"notes": ["At In, a coarser mesh of k-points changes the gradient by 8%.", "By Löwdin's projections, In's p orbital along the axis of Vzz holds 0.86 electrons, and the two across it 0.98 each on average. These counts move charge from anions to cations, so they compare only between sites with like neighbours, and to about 0.03 electron. In our tests an imbalance of under 0.2 electron followed the gradient poorly.", "At Sr, Zn and Ge, a coarser mesh of k-points may change the gradient by up to a quarter, or by 0.04 × 10²¹ V/m² where it is small."]}, "run_times": {"this_property": ["r²SCAN single point with electric field gradients (5 atoms, 4,000 k-points): 25 s on 16 vCPUs (Intel Xeon).", "r²SCAN single point with electric field gradients (5 atoms, 1,600 k-points): 28 s on 4 vCPUs (Intel Xeon).", "r²SCAN single point (5 atoms, 864 k-points): 41 s on 4 vCPUs (Intel Xeon).", "Together these used 11 vCPU-minutes."]}}